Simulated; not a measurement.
{"formula": "AlF3", "space_group": "R-3c", "property": "band gap", "method": {"name": "HSE06, without phonons or spin–orbit coupling, but for the values that name the coupling", "program": "dft"}, "values": {"band_gap_eV": 10.52, "gap_type": "direct", "valence_top_at": "Γ", "conduction_bottom_at": "Γ", "least_direct_gap_eV": 10.52, "band_gap_with_spin_orbit_eV": 10.51}, "measured": ["Measured: band gap 11.0 eV (approximate value)."], "structure": {"cell": {"a": 4.883, "c": 12.483}, "sites": [["Al", "6b", 0, 0, 0], ["F", "18e", 0.4135, 0, 0.25]], "relaxed_in": "r²SCAN", "starting_structure": "a calculated one from the Materials Project"}, "ground_state": {"method": "r²SCAN", "program": "dft", "energy_above_hull_meV_per_atom": 0, "band_gap_eV": 9.08, "magnetic_order": "none"}, "notes_on_the_results": {"notes": ["The gap with spin–orbit coupling is HSE06's, less the 0.01 eV that the coupling takes from the gap in r²SCAN on this structure.", "The remaining notes are on the crystal's structure and ground state.", "The crystal's relaxation began in space group C2/c with 8 atoms in the primitive cell, and ended within 0.03 Å of the higher symmetry of space group R-3c."], "on_the_method": {"known_error": "In our tests on 19 halides to which it gave over 6 eV, HSE06 was 2 eV narrower than the measured gap on average."}}, "run_times": {"this_property": ["HSE06 single point with band energies (8 atoms, 4×4×4 k-mesh, bands at 1 k-point): 6 s on 16 vCPUs (AMD EPYC).", "r²SCAN+SOC single point with band energies (8 atoms, 5×5×5 k-mesh, with a search for the band edges over many further k-points): 7 s on 16 vCPUs (AMD EPYC).", "Together these used 3.5 vCPU-minutes.", "Of these, the runs added for a study of the band edges with spin–orbit coupling (methods run: r²SCAN+SOC) used 1.9 vCPU-minutes.", "A calculation may also rest on runs that weren't added for it."]}}